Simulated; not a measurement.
{"formula": "YWB4", "space_group": "Pbam", "property": "point defect", "of": {"defect": "C on B's site", "site": ["B", "4h", 0.1341, 0.9681, 0.5]}, "method": {"name": "r²SCAN supercell at one k-point, searched from several starting structures in PBEsol, corrected for its size, and set against HSE06's band edges", "program": "VASP 6.6.1, with our DFT code for the band edges and the permittivity, and pydefect 0.10.1 for the correction", "known_error": "Twenty donors' levels were 0.15 eV from measured ones on average, but the seven deeper than 0.1 eV were 0.4 off and the worst 1.4; formation energies were 0.5 eV off for Schottky and Frenkel pairs, nearly all in halides, and a like calculation of neutral oxygen vacancies was 0.8 eV off."}, "notes": ["Only the nearest neighbours are listed, so longer bonds may be left out.", "The remaining notes are on the crystal's structure and ground state.", "In an intermetallic compound, boride, carbide or silicide of a transition metal, the gap in r²SCAN can be too wide as well as too narrow."], "caution": "Some of these results are doubtful; see the notes after them.", "values": {"host_band_gap_eV": 0.42, "stable_charges": [1, 0], "transition_levels": [{"charges": "+1/0", "above_valence_band_eV": 0.42, "below_conduction_band_eV": 0.01, "kind": "shallow donor"}], "formation_energy_with_fermi_level_at_valence_band_top_eV": {"+1": 0.62, "0": 1.03}, "formation_energy_with_fermi_level_in_mid_gap_eV": 0.83, "growth_for_these_energies": {"favours_the_defect": "most", "chemical_potentials_from_elements_at_0_K_eV": {"C": -0.17, "B": -0.65}, "in_equilibrium_with": ["solid WC from the Materials Project", "solid YB₂C₂ from the Materials Project", "solid Y₂W₂C₃ from OQMD"]}}, "structure": {"cell": {"a": 6.03, "b": 11.653, "c": 3.62}, "sites": [["Y", "4g", 0.1272, 0.1494, 0], ["W", "4g", 0.1297, 0.4161, 0], ["B", "4h", 0.024, 0.693, 0.5], ["B", "4h", 0.1136, 0.5472, 0.5], ["B", "4h", 0.1341, 0.9681, 0.5], ["B", "4h", 0.214, 0.8139, 0.5]], "relaxed_in": "r²SCAN", "starting_structure": "a calculated one from the Materials Project"}, "ground_state": {"method": "r²SCAN", "program": "our DFT code", "energy_above_hull_meV_per_atom": 0, "magnetic_order": "none"}, "notes_on_the_results": {"notes": ["Charges from +1 to −1 were calculated, in a supercell of 96 atoms whose images lie 9.4 Å apart. There, at one mean-value k-point, away from Γ, VASP relaxed ten defect structures with PBEsol, and then, with r²SCAN, the best at each charge that the defect held. A relaxation stops, often at its first step in the second functional, once it is predicted to gain under 4 meV more in the first or 8 meV in the second, and that gain is counted. One that runs out of steps may have up to 50 meV left. The size correction (after Kumagai and Oba) uses a static permittivity of 28 to 33 by axis, from our DFT code's perturbation theory with r²SCAN. That functional gives this crystal a direct gap of only 0.43 eV, so the permittivity is a rough one, from a coarse k-mesh that avoids the points of high symmetry. Of three sites it is on the one that is lowest at a charge of +1, by 0.05 and 0.06 eV in PBEsol. Its other charges were started only there, and on another site its levels may differ. Of the four sites that B has, only three were calculated.", "Aligned by the mean electrostatic potential, HSE06's valence-band top lies 0.19 eV below r²SCAN's, and its conduction-band bottom 0.06 eV below r²SCAN's, whose gap is 0.30 eV with the supercell's settings. These values leave out spin–orbit coupling, which hardly changes the ground state's gap. Unless it is said below, a deep level stays put while those edges move, so its depth changes by that edge's shift.", "The level (+1/0) is shallow: no deeper state of its electron was found by a search that began in PBEsol, and a hydrogen-like model with a calculated band mass of 0.49 free-electron masses binds it by under 0.01 eV.", "At a charge of +1, it has 3 B at 1.69 to 1.81 Å, where B had 3 B at 1.78 to 1.86 Å.", "At a charge of −1 the extra electrons spread widely from each of the search's usual starting structures that settled in PBEsol, whose conduction band lies too low. So four distorted starting structures were relaxed again at a k-point where that band lies 0.20 eV higher. None gave a settled structure with those electrons localised in the gap. A DX centre isn't ruled out."]}, "run_times": {"this_property": ["Our DFT code, r²SCAN single point (24 atoms, 32 k-points): 9 s on 4 vCPUs (AMD EPYC).", "Our DFT code, HSE06 single point with band energies, 3 runs (24 atoms, 64 k-points): from 3.4 min (bands at 6 k-points) to 3.6 min (bands at 8 k-points) on 16 vCPUs (AMD EPYC), summing to 10 min.", "Our DFT code, r²SCAN single point with band energies (24 atoms, 72 k-points, bands at 4 k-points): 16 s on 4 vCPUs (AMD EPYC).", "Our DFT code, r²SCAN DFPT permittivity and Born charges with their ground state (24 atoms, 30 k-points): 2.6 min on 16 vCPUs (AMD EPYC).", "Our DFT code, r²SCAN DFPT Γ-point phonons with their ground state (24 atoms, 30 k-points): 17 min on 16 vCPUs (AMD EPYC).", "pydefect, finite-size charge corrections, 9 runs: 2 to 4 s each on 4 vCPUs (AMD EPYC), summing to 29 s.", "Its runs, timed or not, include those on the perfect crystal, and any on an element, but not those behind its hull of competing phases."]}}